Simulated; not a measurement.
{"formula": "Rb4OCl", "space_group": "C2/c", "property": "orbital make-up of the electronic states", "method": {"name": "r²SCAN+rVV10, with Löwdin's projections of the states", "program": "our DFT code", "known_error": "In our tests on 61 crystals, our DFT code and VASP agreed within 0.05 eV on a centre and 1 point on a share nine times in ten, but another choice of orbitals often changes a share by 10 to 60% of itself, and typically moves a centre by 0.1 eV, or by 0.3 for an early metal's d and 0.7 for a metal's p."}, "notes": ["Our DFT code projects the states on free atoms' orbitals, made orthogonal by Löwdin's method, and our own script averages over energy, so counts and shares are approximate.", "A shell's centre is the mean energy of the middle 80% of its filled states, over all its element's atoms, and its marks are the means around their 10% and 90% points. Its count includes its share of the bonds, so a formally empty shell has one too.", "What a shell has below the lowest energy that is counted, as in the 2s bands of N, O and F, is left out, so its count can be short.", "Energies are from the Fermi level, and states are counted down to −12 eV, or −17 for Rb 4p. A shell may have gaps between its marks, so its centre is a mean and needn't be a level. Weight in a distant band can pull a mark far out, and the centre too.", "Densities of states are of both spins, and are converged to about 5%, except beside narrow peaks and in dips. Those at the Fermi level are averaged over about 0.1 eV, so beside a steep edge they take in its tail.", "The empty d shell of Rb isn't projected on, though those of Ca, Sr and Ba are. So the other atoms' figures take in part of that weight, and can read up to about a fifth higher than they would beside one of those three.", "These states are calculated without spin–orbit coupling, which would split Rb 4p."], "caution": "Some of these results are doubtful; see the notes after them.", "values": {"filled_shells": {"Rb 4p": {"electrons_per_atom": 6.0, "centre_eV": -12.7, "lower_mark_eV": -13.0, "upper_mark_eV": -12.3}, "O 2p": {"electrons_per_atom": 5.3, "centre_eV": -1.63, "lower_mark_eV": -1.8, "upper_mark_eV": -1.5}, "Cl 3p": {"electrons_per_atom": 5.7, "centre_eV": -5.05, "lower_mark_eV": -5.2, "upper_mark_eV": -5.0}}, "states_at_the_fermi_level_per_eV_per_atom": 0.25, "mean_states_per_eV_per_atom_in_ranges_from_the_fermi_level": {"−1.5 to 0 eV": 0.2, "−0.3 to 0 eV": 0.28, "0 to 0.3 eV": 0.29, "0 to 1.5 eV": 0.33}, "shares_at_the_fermi_level_percent": {"O 2p": 6, "Cl 3p": 2, "the rest": 92}, "states_at_the_fermi_level_per_eV_per_atom_of_its_element": {"O 2p": 0.089, "Cl 3p": 0.033}}, "structure": {"cell": {"a": 9.04, "b": 17.229, "c": 7.884, "beta": 122.69}, "sites": [["Rb", "8f", 0.1884, 0.0517, 0.1712], ["Rb", "8f", 0.2207, 0.1691, 0.7708], ["O", "4e", 0, 0.9424, 0.25], ["Cl", "4e", 0, 0.6777, 0.25]], "relaxed_in": "r²SCAN+rVV10", "starting_structure": "a calculated one from the Alexandria database"}, "ground_state": {"method": "r²SCAN+rVV10", "program": "our DFT code", "energy_above_hull_meV_per_atom": 58, "magnetic_order": "none"}, "notes_on_the_results": {"notes": ["Within 1.5 eV of the Fermi level the density of states, per eV and atom and averaged over about 0.1 eV, is highest (1.78) at the lower end of that range. Unaveraged, it is under 0.002, as in a gap or a very light band, from about −1.43 to −1.08 eV.", "The rest of the states lies in shells that aren't named, such as most elements' outer s, or in no orbital, as between the atoms. At the Fermi level it is so large that the named shells are a poor description. Most metals' empty p shells aren't projected on, so their neighbours' counts and shares take in part of that weight."]}, "run_times": {"this_property": ["Our DFT code, r²SCAN+rVV10 single point with density of states (12 atoms, 6×6×6 k-mesh, 10×10×10 k-mesh for the density of states): 1.9 min on 16 vCPUs (Intel Xeon)."]}}